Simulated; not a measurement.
{"formula": "Sc3RuGa3Sn2", "space_group": "P-62m", "property": "optical response and colour of a metal", "method": {"name": "r²SCAN", "program": "dft", "known_error": "In our tests on 21 metals, its reflectance near 633 nm missed the measured one by 4 percentage points in the median, but by 19 to 28 in copper, TiN and AuAl₂, and in an earlier test by 38 in VN."}, "notes": ["The spectrum is that of independent particles, without local fields or spin–orbit coupling. The free electrons' damping isn't calculated, but taken as 0.1 eV. The transitions between bands are smeared by 0.1 eV, and their lifetimes, which would smooth peaks and dips, are left out.", "A reflectance is a flat surface's at normal incidence, and the colour is that of its mirror reflection in daylight. They and ε are means over polarisations. The film is free-standing and has that mean ε, and the sunlight is AM1.5G. The sphere is far smaller than the wavelength, and a value for a range is a mean over photon energy. The dip is the lowest clear local minimum from 390 to 750 nm, and its place is only rough.", "The lowest plasmon is taken as the first energy at which ε₁ rises through zero with an ε₂ under 2, or under 5 if that zero is sharp. The strongest peak of energy loss can lie far higher. Over 8 eV ε₁ often grazes zero, so the plasmon can be many eV wide, and another zero could have counted. Its energy hasn't been tested against measurement."], "values": {"unscreened_plasma_energy_of_free_electrons_eV": 2.02, "least_unscreened_plasma_energy_over_polarisations_eV": 1.76, "polarisation_of_plasmon_and_onset": "across c", "lowest_plasmon_eV": 14.79, "interband_onset_eV": null, "reflectance_percent": {"450 nm": 55, "550 nm": 50, "633 nm": 47, "650 nm": 48}, "permittivity_at_633_nm": {"ε1": 11, "ε2": 19}, "dip_in_reflectance": {"wavelength_nm": 600, "reflectance_percent": 47}, "interband_ε2": {"0.5 eV": 25, "0.75 eV": 24, "1 eV": 25, "1.25 eV": 22, "1.5 eV": 23, "2 eV": 18, "3 eV": 24, "5 eV": 9.6}, "colour_CIELAB": {"L*": 76, "a*": -1, "b*": -6, "C*": 6}, "sunlight_absorbed_by_an_opaque_piece_percent": 48, "daylight_through_a_10_nm_film_percent": 20, "width_of_hyperbolic_range_eV": 0.0, "absorption_of_a_small_sphere_in_water_um2_per_um3": {"400 to 700 nm": 8.7, "700 to 1350 nm": 3.8}, "mean_interband_ε2_from_800_to_2500_nm": 23}, "structure": {"cell": {"a": 6.989, "c": 4.174}, "sites": [["Sc", "3f", 0.3849, 0, 0], ["Ru", "1a", 0, 0, 0], ["Ga", "3g", 0.7752, 0, 0.5], ["Sn", "2d", "1/3", "2/3", 0.5]], "relaxed_in": "r²SCAN", "starting_structure": "a calculated one from the Alexandria database"}, "ground_state": {"method": "r²SCAN", "program": "dft", "energy_above_hull_meV_per_atom": 35, "magnetic_order": "none"}, "notes_on_the_results": {"notes": ["The free electrons' plasma energy is 2.02 eV (2.1 across c and 1.8 along c). The plasmon is given for light polarised across c, where the crystal conducts best. That polarisation's ε₁ first rises through zero at 0.35 eV, but with an ε₂ of 47 that is too damped to count as a plasmon. The lowest zero that is sharp, or has little loss, is the plasmon at 14.79 eV.", "Up to 8 eV, the mean ε₂ of the transitions between bands has a local peak of 28 at 2.6 eV. For light polarised across c, the ε₂ of the transitions between bands is already over 1 at 0.3 eV, the lowest energy that is looked at, so no onset is given. A clear window, in which it stays under 1 just above the plasmon, is looked for only where the plasmon lies under 5 eV.", "At 633 nm, depending on the polarisation, it reflects 45% across c and 52% along c, a contrast of 7 points.", "The absorption of a small sphere of it in water has no strong, clear peak between 0.5 and 5 eV, but rises to 55 μm² per μm³ by 5 eV. The sphere's plasmon needs ε₁ near −3.5 and a small ε₂.", "From 3.10 eV to 3.38 eV, ε₁ is negative for one polarisation and positive for another, and that is the widest of several such stretches. But to count as hyperbolic it has to be larger in size than ε₂ in both, and no such range is 0.05 eV wide. Within that stretch it comes nearest at 3.33 eV, where ε is −2.8 + 22i across c and 2.7 + 21i along c."]}, "run_times": {"this_property": ["r²SCAN single point with independent-particle optics (9 atoms, 539 k-points, 131 bands, k·p interpolation between the k-points): 84 s on 4 vCPUs (AMD EPYC)."]}}